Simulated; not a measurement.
{"formula": "Cs2I3O8(IO3)", "space_group": "P6_3", "property": "Bader charges", "method": {"name": "r²SCAN, with Bader's analysis of the density", "program": "our DFT code", "known_error": "In our tests on over 100 crystals, our DFT code's and VASP's mean charges of an element differed by 0.01 e in the median, and by about 0.3 e at most, in perchlorates, where our DFT code's match a calculation with all the electrons."}, "notes": ["A Bader charge is not an oxidation state: in a salt it's usually smaller, and in an alloy it also counts how the atoms share the space.", "Our own script averages the atoms' charges, and gives any maximum of the density on a bond between two like atoms of a non-metal or metalloid to those atoms.", "The values leave out spin–orbit coupling.", "The remaining notes are on the crystal's structure and ground state.", "The gap in r²SCAN is typically 20 to 30% too narrow, by our tests."], "values": {"mean_charges_e": {"Cs": 0.92, "I": 2.67, "O": -1.14}, "mean_basin_volumes_Å3": {"Cs": 37.2, "I": 15.8, "O": 16.6}}, "structure": {"cell": {"a": 7.311, "c": 13.874}, "sites": [["Cs", "2b", "1/3", "2/3", 0], ["Cs", "2b", "1/3", "2/3", 0.3722], ["I", "2a", 0, 0, 0.4262], ["I", "6c", 0.1407, 0.807, 0.6761], ["O", "2a", 0, 0, 0.1682], ["O", "2b", "1/3", "2/3", 0.6957], ["O", "6c", 0.0535, 0.6672, 0.1837], ["O", "6c", 0.0931, 0.8404, 0.8662], ["O", "6c", 0.1147, 0.7616, 0.5486]], "relaxed_in": "r²SCAN", "starting_structure": "a calculated one from the Materials Project"}, "ground_state": {"method": "r²SCAN", "program": "our DFT code", "energy_above_hull_meV_per_atom": 0, "magnetic_order": "none"}, "run_times": {"this_property": ["Our DFT code, r²SCAN single point with Bader charges (34 atoms, 75 k-points): 22 s on 16 vCPUs (AMD EPYC)."]}}